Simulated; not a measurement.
{"formula": "La7Pd2Zn", "space_group": "P4/mbm", "property": "relaxed structure and formation energy", "method": {"name": "r²SCAN", "program": "dft", "known_error": "On alloys and other crystals with few anions or none in our tests, it missed measured formation enthalpies by 0.05 eV per atom and volumes by 1.5% on average. Its competing phases and elements may have used any of our builds. Put on one zero, their energies agreed within 0.13 meV per atom in nine of ten, but about one magnetic run in fifty ended in another state."}, "notes": ["A learned potential took the relaxation's first steps, and DFT finished it. No distortion of lower symmetry was looked for, except any that an order of spins or orbitals brings, so the crystal may be unstable against one.", "In our tests the cohesive energies of 22 transition metals missed by 0.4 eV per atom on average, and a compound carries its elements' errors in proportion.", "The states at the Fermi level are averaged over about 0.1 eV.", "A label such as La1 counts that element's sites, in the structure's order.", "The formation energy is relative to double hcp La, fcc Pd (ferromagnetic in r²SCAN, unlike the real metal; the moments lower that metal by about 10 meV per Pd atom) and hcp Zn."], "values": {"formation_energy_eV_per_atom": -0.44, "cohesive_energy_eV_per_atom": 4.16, "band_gap_eV": 0.0, "states_at_fermi_level_per_eV_per_atom": 0.95, "unenhanced_sommerfeld_coefficient_mJ_per_K2_per_mol_of_atoms": 2.24, "density_g_per_cm3": 6.71, "volume_Å3_per_atom": 30.97, "magnetic_order": "antiferromagnetic", "kind_of_order_is_decided_in_this_method": true, "net_moment_μB_per_formula_unit": 0.0, "dimensions_of_bonding": 3, "is_polar": false, "nearest_neighbours_Å": {"La–Pd": 3.03, "La–Zn": 3.24}, "neighbours": {"La1": "4 Pd at 3.03 Å and 10 La (4 at 3.83, 4 at 3.85 and 2 at 3.90 Å)", "La2": "3 Pd (1 at 3.30 and 2 at 4.03 Å) and 12 La at 3.83 to 3.90 Å", "La3": "2 Pd at 3.07 Å, 2 Zn at 3.24 Å and 9 La at 3.66 to 3.90 Å", "Pd": "9 La (7 at 3.03 to 3.30 and 2 at 4.03 Å) and 2 Pd at 3.90 Å", "Zn": "8 La at 3.24 Å [cube]"}, "shortest_distances_of_other_pairs_Å": {"Zn–Zn": 3.9}, "energy_above_hull_meV_per_atom": null}, "structure": {"cell": {"a": 12.597, "c": 3.903}, "sites": [["La", "2c", 0, 0.5, 0.5], ["La", "4g", 0.1847, 0.6847, 0], ["La", "8j", 0.0513, 0.1988, 0.5], ["Pd", "4g", 0.3698, 0.8698, 0], ["Zn", "2a", 0, 0, 0]], "relaxed_in": "r²SCAN", "before_relaxation": {"source": "a guess, made by putting other elements into another crystal's structure, and relaxing or resizing it with learned potentials", "space_group": "P4/mbm", "cell": {"a": 12.412, "c": 3.922}, "sites": [["La", "2c", 0, 0.5, 0.5], ["La", "4g", 0.1778, 0.6778, 0], ["La", "8j", 0.0617, 0.1983, 0.5], ["Pd", "4g", 0.3723, 0.8723, 0], ["Zn", "2a", 0, 0, 0]]}}, "notes_on_the_results": {"notes": ["The energy above the hull has no value, since the competing phases weren't searched for spins that no one atom holds, which could lower them too. Nor were the elements, so the formation energy may be too low.", "The spin density's absolute value adds up to 2.10 μB per formula unit, and the moments within atomic spheres, without their signs, to 0.14. Before it's relaxed, this state lies 7.0 meV per atom below the one without spin. Another pattern of the spins is too close in energy to rank, so the pattern is in doubt, and with it the bands near the Fermi level. DFT often gives a metal weak moments that the real one lacks, so this one's may not be real."]}, "run_times": {"relaxation_and_ground_state": ["The learned potential PET-MAD, first guess at the structure, which DFT may not use (20 atoms): 13 s on 4 vCPUs (AMD EPYC).", "r²SCAN single point, 3 runs (20 atoms): from 22 s (48 k-points, light settings) to 55 s (16 k-points, spin-polarised) on 4 vCPUs (AMD EPYC), summing to 1.7 min.", "r²SCAN single point, 19 runs: from 23 s (20 atoms, 81 k-points, spin-polarised, light settings) to 78 s (40 atoms, 24 k-points, spin-polarised, light settings) on 16 vCPUs, summing to 13 min.", "r²SCAN relaxation, 3 runs (20 atoms, 90 k-points): from 28 s (5 steps) to 5.4 min (spin-polarised, 4 steps) on 16 vCPUs (AMD EPYC), summing to 10 min.", "r²SCAN single point, 13 runs: from 66 s (20 atoms, 32 k-points, light settings) to 20 min (20 atoms, 144 k-points, spin-polarised) on 4 vCPUs (Intel Xeon), summing to 1.8 h.", "r²SCAN single point (20 atoms, 144 k-points, spin-polarised): 2.2 min on 16 vCPUs (Intel Xeon).", "r²SCAN single point, 4 runs (40 atoms, 16 k-points, spin-polarised, light settings): 57 min to 3.0 h each on 4 vCPUs (Intel Xeon), summing to 8.9 h.", "r²SCAN relaxation (20 atoms, 90 k-points, spin-polarised, 5 steps): 2.2 min on 16 vCPUs (Intel Xeon).", "r²SCAN single point with band energies (20 atoms, 144 k-points, bands at 94 k-points, spin-polarised): 4.7 min on 16 vCPUs (Intel Xeon).", "Together these used 51 vCPU-hours."]}}